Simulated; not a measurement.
{"formula": "YHf2Sn", "space_group": "Cmcm", "property": "surface energy and work function", "of": {"face": "(1 1 0)", "terminations": ["Y, with Hf at 0.59 Å beneath it as cut", "Sn, with Hf at 0.46 Å beneath it as cut"]}, "method": {"name": "r²SCAN on a slab", "program": "dft", "known_error": "In our r²SCAN tests on four faces of Fe and Ni, work functions were 0.25 to 1.0 eV too low, and Fe's mean surface energy matched measurement; other magnets' are untested."}, "notes": ["The slab was started in the crystal's magnetic order, and no other was tried at the face.", "The surface stress is rough: in our test on one face of a metal, it went from 0.8 to 1.9 N/m with the mesh and the thickness.", "The cut breaks 12.7 Hf–Hf (3.06 to 3.09 Å), 10.6 Y–Sn (3.16 to 3.20 Å), 4.2 Hf–Sn (3.14 Å), 4.2 Y–Hf (3.66 Å) and 4.2 Y–Y (4.01 Å) bonds per nm², for the two new faces together.", "The slab's two sides differ, so its energy and stress are their means, and any pair of numbers is in the order of the terminations.", "The slab is bare and stoichiometric. A learned potential (PET-OMat) chose its cut and starting positions, from which r²SCAN relaxed it, with its middle held. A reconstruction may have been missed, and no other thickness was tried.", "The values leave out spin–orbit coupling."], "caution": "The crystal's structure or ground state is in some doubt; see the notes after the results.", "values": {"mean_surface_energy_J_per_m2": 1.78, "work_function_eV": [3.57, 4.36], "mean_tensile_surface_stress_averaged_over_directions_N_per_m": 1.4, "outer_atoms_move_out_from_slab_middle_A": [{"Y": -0.13}, {"Sn": 0.08}]}, "structure": {"cell": {"a": 4.369, "b": 21.06, "c": 4.383}, "sites": [["Y", "4c", 0, 0.1894, 0.25], ["Hf", "4c", 0, 0.5501, 0.25], ["Hf", "4c", 0, 0.9484, 0.25], ["Sn", "4c", 0, 0.3414, 0.25]], "relaxed_in": "r²SCAN", "starting_structure": "a guess, made by putting other elements into another crystal's structure, and relaxing or resizing it with learned potentials", "slab": {"atoms": 24, "thickness_A": 12.8, "surface_cell": {"a": 4.38, "b": 10.75, "gamma": 90.0}}}, "ground_state": {"method": "r²SCAN", "program": "dft", "energy_above_hull_meV_per_atom": 0, "magnetic_order": "ferromagnetic", "kind_of_order_is_decided_in_this_method": false}, "notes_on_the_results": {"notes": ["Another cut of this face gives 1.78 J/m², as the mean of its two sides.", "The remaining notes are on the crystal's structure and ground state.", "The magnetic order is undecided, since the lowest states are too close to rank with confidence. DFT often gives a metal weak moments that the real one lacks, so this one's may not be real."]}, "run_times": {"this_property": ["The learned potential PET-OMat, first guess at the structure, which DFT may not use (8 atoms): 11 s on 4 vCPUs (AMD EPYC).", "The learned potential PET-OMat, screening and relaxations of candidate slabs, 3 runs (at most 96 atoms): from 18 s (1 face) to 84 s (14 faces) on 16 vCPUs, summing to 2.4 min.", "r²SCAN relaxation in a fixed cell, 5 runs (spin-polarised, cell with vacuum): from 20 s (8 atoms, 81 k-points, 4 steps) to 4.4 min (24 atoms, 36 k-points, 6 steps) on 16 vCPUs, summing to 10 min.", "r²SCAN single point (8 atoms, 169 k-points, cell with vacuum): 20 s on 4 vCPUs (AMD EPYC).", "r²SCAN single point, 7 runs: from 17 s (8 atoms, 1,183 k-points) to 8.4 min (24 atoms, 78 k-points, spin-polarised, cell with vacuum) on 16 vCPUs, summing to 25 min.", "Together these used 9.9 vCPU-hours.", "These runs were for 4 cuts of its faces together."]}}